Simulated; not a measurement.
{"formula": "La4BiSb3", "space_group": "I4/mmm", "property": "relaxed structure and formation energy", "method": {"name": "r²SCAN+rVV10", "program": "dft"}, "notes": ["A learned potential took the relaxation's first steps, and DFT finished it. No distortion of lower symmetry was looked for, except any that an order of spins or orbitals brings, so the crystal may be unstable against one.", "The values with spin–orbit coupling rest on a further run, with no atom moved. All the others leave it out.", "The hull is built from a list of measured and predicted phases of these elements, in the same method. Most of those were relaxed by a learned potential and then loosely by DFT, which in a few left the potential's cell as it was.", "Without spin–orbit coupling, which lowers free atoms of Tl, Pb, Bi and Po, the cohesive energy is too high.", "The states at the Fermi level are averaged over about 0.1 eV.", "A label such as La1 counts that element's sites, in the structure's order.", "The formation energy is relative to double hcp La, rhombohedral Bi and rhombohedral Sb.", "Our list of phases has no other structure of this formula, so none was compared."], "structure": {"cell": {"a": 6.555, "c": 13.108}, "sites": [["La", "4c", 0, 0.5, 0], ["La", "4e", 0, 0, 0.2521], ["Bi", "2a", 0, 0, 0], ["Sb", "2b", 0, 0, 0.5], ["Sb", "4d", 0, 0.5, 0.25]], "relaxed_in": "r²SCAN+rVV10", "before_relaxation": {"source": "a calculated one from the Alexandria database", "space_group": "I4/mmm", "cell": {"a": 6.568, "c": 13.142}, "sites": [["La", "4c", 0, 0.5, 0], ["La", "4e", 0, 0, 0.2526], ["Bi", "2a", 0, 0, 0], ["Sb", "2b", 0, 0, 0.5], ["Sb", "4d", 0, 0.5, 0.25]]}}, "values": {"formation_energy_eV_per_atom": -1.465, "energy_above_hull_meV_per_atom": 1, "cohesive_energy_eV_per_atom": 4.95, "band_gap_eV": 0.0, "states_at_fermi_level_per_eV_per_atom": 0.07, "unenhanced_sommerfeld_coefficient_mJ_per_K2_per_mol_of_atoms": 0.17, "density_g_per_cm3": 6.66, "volume_Å3_per_atom": 35.2, "magnetic_order": "none", "formation_energy_with_spin_orbit_eV_per_atom": -1.468, "band_gap_with_spin_orbit_eV": 0.0, "states_at_fermi_level_with_spin_orbit_per_eV_per_atom": 0.1, "dimensions_of_bonding": 3, "is_polar": false, "nearest_neighbours_Å": {"La–Sb": 3.25, "La–Bi": 3.28}, "neighbours": {"La1": "4 Sb at 3.28 Å and 2 Bi at 3.28 Å", "La2": "5 Sb (1 at 3.25 and 4 at 3.28 Å) and 1 Bi at 3.30 Å", "Bi": "6 La (4 at 3.28 and 2 at 3.30 Å) [octahedron]", "Sb1": "6 La (2 at 3.25 and 4 at 3.28 Å) [octahedron]", "Sb2": "6 La at 3.28 Å [octahedron]"}, "lowest_mixture_of_other_formulas": [{"formula": "LaSb", "space_group": "Fm-3m", "share_of_atoms": 0.75, "formation_energy_eV_per_atom": -1.52, "structure_is_from": "the Materials Project"}, {"formula": "LaBi", "space_group": "Fm-3m", "share_of_atoms": 0.25, "formation_energy_eV_per_atom": -1.305, "structure_is_from": "the Materials Project"}], "energy_above_that_mixture_meV_per_atom": 1}, "notes_on_the_results": {"notes": ["The relaxed crystal is itself among the listed phases, one from Alexandria.", "No lower state came from starting with parallel spins.", "It has no gap, as the valence and conduction bands overlap, by at least 0.22 eV.", "With spin–orbit coupling it has no gap, as the valence and conduction bands overlap by at least 0.42 eV. Without it there is none, as they overlap by at least 0.22 eV. The two overlaps come from different k-points, so a change in them needn't all be the coupling's."], "on_the_method": {"known_error": "On compounds with a large volume per atom in our tests, it missed measured formation enthalpies by 0.06 eV per atom and volumes by 1.7% on average. Its competing phases and elements may have used any of our builds. Put on one zero, their energies agreed within 0.13 meV per atom in nine of ten, but about one magnetic run in fifty ended in another state."}}, "run_times": {"relaxation_and_ground_state": ["The learned potential PET-MAD, first guess at the structure, which DFT may not use (8 atoms): 14 s on 4 vCPUs (AMD EPYC).", "r²SCAN+rVV10 single point, 4 runs (8 atoms): from 8 s (32 k-points, spin-polarised) to 16 s (147 k-points, spin-polarised, light settings) on 4 vCPUs (Intel Xeon), summing to 48 s.", "r²SCAN+rVV10 relaxation, 2 runs (8 atoms): 9 s (147 k-points, 5 steps) and 9 s (392 k-points, 3 steps) on 16 vCPUs (AMD EPYC).", "r²SCAN+rVV10 single point with band energies, 2 runs (8 atoms, 144 k-points): 6 s (bands at 90 k-points) and 17 s (bands at 278 k-points) on 16 vCPUs (AMD EPYC).", "r²SCAN+rVV10 single point with band energies (8 atoms, 144 k-points, bands at 6 k-points): 10 s on 4 vCPUs (Intel Xeon).", "r²SCAN+rVV10 single point with density of states (8 atoms, 75 k-points, 600-point k-mesh for the density of states): 19 s on 4 vCPUs (Intel Xeon).", "r²SCAN+rVV10+SOC single point with density of states (8 atoms, 75 k-points, 600-point k-mesh for the density of states): 27 s on 16 vCPUs (AMD EPYC).", "r²SCAN+rVV10+SOC single point with band energies (8 atoms, 75 k-points, bands at 10 k-points): 10 s on 16 vCPUs (AMD EPYC).", "Together these used 27 vCPU-minutes."]}}